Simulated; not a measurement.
{"formula": "CaCu2F11", "space_group": "I4/mcm", "property": "altermagnetism and spin splitting", "method": {"name": "r²SCAN", "program": "dft", "known_error": "Its classing of a given order agreed with a second analysis for all 137 antiferromagnets in our tests, and r²SCAN overstated the largest splitting by 40% in the one metal that we set against photoemission (Yang et al., arXiv:2405.12575)."}, "notes": ["These values belong to the calculated collinear order, which may well not be the real one, and another order would have others.", "In the calculated order, spins are opposed in all of the Cu–Cu pairs at 4.47 Å and in none at 4.98 Å. The real crystal's pattern can be another.", "The remaining notes are on the crystal's structure and ground state.", "DFT overbinds the F₃⁻ ion. In our test of the free ion, F⁻ and F₂ bind by 1.03 eV in CCSD(T), but by 1.76 in r²SCAN and 1.24 in HSE06. So a crystal that holds it can seem more stable than it is, by about that difference for each ion. In our tests on three salts of Br₃⁻ and I₃⁻, which are measured from the solid halogens, r²SCAN and HSE06 differed by under 0.1 eV, against 0.6 to 0.7 for those of F₃⁻.", "r²SCAN can choose the wrong magnetic order, or give one to a crystal that really has none."], "caution": "Some of these results are doubtful; see the notes after them.", "values": {"is_altermagnet": true, "largest_spin_moment_within_a_sphere_μB": 0.32, "wave_type": "d", "mean_splitting_in_the_top_1_eV_of_filled_states_eV": 0.014, "mean_splitting_in_the_bottom_1_eV_of_empty_states_eV": 0.032, "largest_splitting_in_those_filled_states_eV": 0.126, "is_clearly_below_other_sorts_of_order": false, "best_other_order_less_best_altermagnet_meV_per_magnetic_atom": 0.0}, "structure": {"cell": {"a": 8.766, "c": 9.86}, "sites": [["Ca", "4a", 0, 0, 0.25], ["Cu", "8h", 0.2009, 0.7009, 0], ["F", "4d", 0, 0.5, 0], ["F", "8h", 0.3546, 0.8546, 0], ["F", "32m", 0.0939, 0.2072, 0.3744]], "relaxed_in": "r²SCAN", "starting_structure": "a calculated one from the Alexandria database"}, "ground_state": {"method": "r²SCAN", "program": "dft", "energy_above_hull_meV_per_atom": 132, "magnetic_order": "antiferromagnetic"}, "notes_on_the_results": {"notes": ["Those differ slightly, which adds to the error of any difference between the runs, and can by itself fail a check.", "It is an altermagnet, of d-wave type. No translation or inversion takes one spin's atoms to the other's, but a fourfold rotation does. So the two spins' bands are split, with a sign that changes across two surfaces through Γ. Of the orders that were searched, the best that isn't an altermagnet lies within 1 meV per Cu of it, which is too close to rank. That compares the best order of each sort on the structure and k-points of the search's rougher runs, and so leaves out what each gains by relaxing. An order that alternates from cell to cell is no altermagnet. For each of the 3 distinct ways to double the cell, the one that is most like this order was also run, with no atom moved from this order's own relaxed structure. The lowest of those, which alternates across the (001) planes, lies within 1 meV per Cu of it, which is too close to rank. The energy that is given for the best other order counts the lowest of the doubled cells too.", "The splittings leave out spin–orbit coupling, and are between each band and the same band of the other spin at its k-point. A mean splitting is over a mesh of 251 k-points that is skewed to keep off the planes where symmetry allows no splitting. The largest splitting found in the top 1 eV of the filled states is 0.13 eV, between −0.13 and 0.00 eV from the valence top, at a point near k = (0.72, 0.24, 0.04). Bands are paired in order of energy, which understates a splitting where they cross. Here k is in the reciprocal axes of the conventional cell.", "The remaining notes are on the crystal's structure and ground state.", "Without a U, the gap in r²SCAN of a compound with moments on an open d shell can be several times too narrow."]}, "run_times": {"this_property": ["r²SCAN single point with band energies (28 atoms, 5×5×5 k-mesh, bands at 125 k-points, spin-polarised): 45 s on 16 vCPUs (AMD EPYC).", "r²SCAN single point, 3 runs (spin-polarised): from 14 s (28 atoms, 4×4×4 k-mesh) to 40 s (56 atoms, 32 k-points) on 16 vCPUs (AMD EPYC), summing to 73 s.", "r²SCAN single point (56 atoms, 32 k-points, spin-polarised): 97 s on 16 vCPUs (AMD EPYC).", "Together these used 57 vCPU-minutes."]}}